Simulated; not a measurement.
{"formula": "Mg3CdTe4", "space_group": "P-43m", "property": "core-level shift in X-ray photoemission", "of": {"line": "Mg 2p", "reference": "magnesium, in space group 194"}, "method": {"name": "r²SCAN without spin–orbit coupling, with a core electron taken out of one atom in a supercell of 32 atoms, and the valence electrons relaxed (ΔSCF). Our own script subtracts the reference crystal's result", "program": "VASP 6.6.1, with our DFT code and pydefect 0.10.1 for a charged supercell's images", "known_error": "In our tests on 31 lines of mostly covalent crystals with a gap and no oxygen or halogen, it missed the measured shifts by 0.3 eV on average, usually too high, and by about 0.9 in diamond, AlN and ZnS, while in ionic oxides most shifts were about 1 eV too high."}, "notes": ["The hole leaves the supercell charged. The screening part includes a correction of +0.37 eV for its periodic images, with the electrons' permittivity of 5.5 that our DFT code gives in r²SCAN.", "Counted from the valence band's top, as the known error's measurements of such crystals are too, a shift tells as much of that top as of the atom's charge. Counted from the Fermi level, as most spectra are, the line would lie higher by up to that top's real distance from the conduction band. The top is r²SCAN's, whose error differs between kinds of state, so a small shift between two crystals with unlike tops may be the functional's.", "If the valence band's top is mainly of the p states of Te, spin–orbit coupling would raise it, and the shift with it, by tenths of an eV.", "A positive shift is a higher binding energy than the reference's. The initial-state part is from the level's depth in the ground state, and the screening part is positive where the hole is screened less well than in the reference. Satellites, vibrations and surfaces are left out.", "The level's depth is from the crystal's own cell, and the screening part from two runs of the supercell with the same settings, with the hole and without. There the hole's atom is a species of its own, and the others may have softer PAW files.", "The reference was calculated at its measured structure.", "The remaining notes are on the crystal's structure and ground state.", "The gap in r²SCAN+rVV10 is typically 20 to 30% too narrow, by our tests.", "With spin–orbit coupling a gap in r²SCAN+rVV10 is usually too narrow, so it needn't be nearer the real one than the gap without."], "values": {"binding_energy_from_the_valence_band_top_eV": 49.62, "binding_energy_shift_eV": 0.12, "initial_state_part_eV": -0.92, "screening_part_eV": 1.04, "counted_from": "the valence band's top", "reference_counted_from": "the Fermi level"}, "structure": {"cell": {"a": 6.458}, "sites": [["Mg", "3c", 0, 0.5, 0.5], ["Cd", "1a", 0, 0, 0], ["Te", "4e", 0.253, 0.253, 0.253]], "relaxed_in": "r²SCAN+rVV10", "starting_structure": "an ordered model of a disordered alloy, made by putting other elements into a structure from the Materials Project or the Crystallography Open Database and relaxing it with the learned potential PET-OMat"}, "ground_state": {"method": "r²SCAN+rVV10", "program": "our DFT code", "energy_above_hull_meV_per_atom": 2, "magnetic_order": "none"}, "run_times": {"this_property": ["Our DFT code, r²SCAN DFPT permittivity and Born charges with their ground state (8 atoms, 5×5×5 k-mesh, 5×5×5 k-mesh for the density and further k-points of its own for the field's response): 15 s on 16 vCPUs (AMD EPYC).", "pydefect, image-charge correction: 1 s on 4 vCPUs (Intel Xeon).", "Its runs, timed or not, include those on its reference."]}}